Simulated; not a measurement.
{"formula": "GdPdBi", "space_group": "F-43m", "property": "relaxed structure and ground state", "method": {"name": "B3LYP", "program": "dft", "in_general": "The crystal is relaxed with density functional theory in a plane-wave PAW code, using B3LYP, a hybrid functional that was fitted to molecules, with a fifth of exact exchange, with spin. DFT starts from a learned potential's guess (PET-MAD or PET-OMat) where that lies near the starting structure, and from the starting structure too where the guess goes far. A few collinear magnetic orders are tried wherever a moment survives, and the relaxation keeps the starting symmetry unless such an order lowers it. All this is at 0 K, for perfectly ordered crystals, without zero-point energy, spin–orbit coupling, a Hubbard U or long-range dispersion forces. Here r²SCAN relaxes each crystal first and searches its magnetic orders. B3LYP then relaxes it again on a coarser k-mesh, and its energy is corrected to the usual mesh by the change that r²SCAN shows between the two. In HSE06, where we tested it, that leaves an error of about 2 meV per atom in an insulator, and up to 20 in a metal. Where both functionals give a crystal no moments and a gap of over 0.15 eV, and r²SCAN shows that the coarser mesh displaces its structure, that is corrected in the same way.", "caveats": ["Spin–orbit coupling, which is left out, may narrow or close this gap. In our tests on 266 insulators with bismuth, pooled over methods from PBE and r²SCAN to hybrids and G₀W₀, it took 0.45 eV off the gap in the median, and up to 1.7."]}, "structure": {"cell": {"a": 6.829}, "sites": [["Gd", "4a", 0, 0, 0], ["Pd", "4c", 0.25, 0.25, 0.25], ["Bi", "4b", 0.5, 0.5, 0.5]], "relaxed_in": "B3LYP", "starting_structure": "a calculated one from the Materials Project", "before_relaxation": {"space_group": "F-43m", "cell": {"a": 6.736}, "sites": [["Gd", "4a", 0, 0, 0], ["Pd", "4c", 0.25, 0.25, 0.25], ["Bi", "4b", 0.5, 0.5, 0.5]]}}, "values": {"volume_Å3_per_atom": 26.54, "density_g_per_cm3": 9.86, "formation_energy_eV_per_atom": -1.136, "band_gap_eV": 0.38, "least_direct_gap_eV": 0.38, "magnetic_order": "antiferromagnetic", "net_spin_moment_μB_per_formula_unit": 0.0, "largest_atomic_spin_moment_μB": 7.06}, "notes_on_the_results": {"notes": ["Relaxed GdPdBi: space group F-43m, 3 atoms in the primitive cell, 26.54 Å³ per atom, 9.86 g/cm³", "Neighbours: Gd has 4 Pd at 2.96 Å and 6 Bi at 3.41 Å. Pd has 4 Gd at 2.96 Å and 4 Bi at 2.96 Å. Bi has 4 Pd at 2.96 Å and 6 Gd at 3.41 Å.", "Formation energy: −1.136 eV per atom, from ferromagnetic hcp Gd (space group P6_3/mmc), fcc Pd (space group Fm-3m, ferromagnetic in the lowest state that our search found in B3LYP, unlike the real metal) and rhombohedral Bi (space group R-3m).", "Magnetism: antiferromagnetic, with no net moment. Spins are opposed in half of the Gd–Gd pairs at 4.83 Å and in all at 6.83 Å. The spins form alternating (111) layers, 3.9 Å apart. The moments within atomic spheres, whose radii are about 0.4 of each atom's shortest bond and so grow with it, are Gd ±7.06 μB. r²SCAN searched the magnetic orders from four collinear starts, and its best with opposed spins was then relaxed in B3LYP, as were parallel spins. In B3LYP it lies 4.8 meV per Gd below them. In r²SCAN itself, the best order with opposed spins lies 8.5 meV per Gd below parallel spins.", "r²SCAN had relaxed the crystal to 25.39 Å³ per atom.", "Band gap (B3LYP): 0.38 eV, direct. That is in the zone of the magnetic cell, which is twice as large as the crystal's primitive cell and folds its bands. Spin–orbit coupling, which is left out, may narrow or close this gap. In our tests on 266 insulators with bismuth, pooled over methods from PBE and r²SCAN to hybrids and G₀W₀, it took 0.45 eV off the gap in the median, and up to 1.7. On this structure r²SCAN has no gap."]}, "run_times": {"this_calculation": ["r²SCAN single point, 12 runs (spin-polarised): from 4 s (3 atoms, 5×5×5 k-mesh) to 22 s (12 atoms, 128 k-points, light settings) on 4 vCPUs (AMD EPYC), summing to 1.8 min.", "r²SCAN single point (6 atoms, 1,372 k-points, spin-polarised): 12 s on 16 vCPUs (AMD EPYC).", "r²SCAN relaxation (3 atoms, 8×8×8 k-mesh, spin-polarised, 4 steps): 8 s on 4 vCPUs (AMD EPYC).", "r²SCAN relaxation (3 atoms, 14×14×14 k-mesh, spin-polarised, 3 steps): 9 s on 16 vCPUs (AMD EPYC).", "B3LYP single point, 3 runs (spin-polarised): from 19 s (3 atoms, 128 k-points) to 30 s (6 atoms, 64 k-points) on 16 vCPUs, summing to 73 s.", "PBEsol+U single point, 6 runs (spin-polarised): from 3 s to 5 s (both of those: 6 atoms, 25 k-points) on 4 vCPUs (AMD EPYC), summing to 22 s.", "PBEsol+U search for the lowest filling of the orbitals, 3 runs (spin-polarised, light settings): from 2 s (3 atoms, 3×3×3 k-mesh) to 5 s (6 atoms, 25 k-points) on 4 vCPUs (AMD EPYC), summing to 12 s.", "B3LYP single point, 3 runs (spin-polarised): from 27 s (3 atoms, 128 k-points) to 86 s (6 atoms, 108 k-points) on 16 vCPUs, summing to 3.2 min.", "B3LYP relaxation, 2 runs (spin-polarised, 4 steps): 30 s (3 atoms, 128 k-points) and 50 s (6 atoms, 64 k-points) on 16 vCPUs (AMD EPYC).", "r²SCAN single point with band energies, 2 runs (6 atoms, 500 k-points, spin-polarised): 15 s (bands at 154 k-points) and 25 s (bands at 522 k-points) on 16 vCPUs (AMD EPYC).", "r²SCAN single point with band energies (6 atoms, 500 k-points, bands at 3 k-points, spin-polarised): 17 s on 4 vCPUs (AMD EPYC).", "B3LYP single point with band energies, 4 runs (6 atoms, 108 k-points, spin-polarised): from 43 s to 48 s (both of those: bands at 3 k-points) on 16 vCPUs (AMD EPYC), summing to 3.0 min.", "B3LYP single point with band energies (6 atoms, 108 k-points, bands at 1 k-point, spin-polarised): 2.2 min on 16 vCPUs (AMD EPYC).", "Together these used 3.4 vCPU-hours."]}}